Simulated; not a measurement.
{"formula": "Cs3Rb2NpO6", "space_group": "C2/m", "property": "refractive index and optical absorption", "method": {"name": "r²SCAN with spin–orbit coupling, by independent particles, with the shift that would give HSE06's gap without the coupling, and without excitons, local fields or phonons", "program": "our DFT code", "known_error": "In our tests it missed 15 measured gaps of compounds of Tl, Pb or Bi by 0.4 eV on average, mostly too low, and eight refractive indices were 4% too high."}, "notes": ["Each transition is smeared by 0.1 eV, which limits how well an onset is placed.", "The remaining notes are on the crystal's structure and ground state.", "Where empty 5f levels set the gap, that in r²SCAN can be far narrower than a hybrid functional's, and we haven't tested it against measurement.", "With spin–orbit coupling a gap in r²SCAN is usually too narrow, so it needn't be nearer the real one than the gap without."], "caution": "Some of these results are doubtful; see the notes after them.", "structure": {"cell": {"a": 6.87, "b": 11.848, "c": 6.893, "beta": 108.77}, "sites": [["Cs", "2a", 0, 0, 0], ["Cs", "4g", 0, 0.3294, 0], ["Rb", "4h", 0, 0.1662, 0.5], ["Np", "2d", 0, 0.5, 0.5], ["O", "4i", 0.3215, 0, 0.6875], ["O", "8j", 0.1808, 0.3794, 0.6788]], "relaxed_in": "r²SCAN", "starting_structure": "a calculated one from the Alexandria database"}, "values": {"refractive_index_at_long_wavelengths": 1.83, "electronic_permittivity": 3.36, "refractive_index_at_589_nm": 1.88, "refractive_index_at_589_nm_by_polarisation": {"along a": 1.86, "along b": 1.87, "perpendicular to the ab plane": 1.9}, "birefringence_at_long_wavelengths": 0.03, "birefringence_at_589_nm": 0.035, "abbe_number": 23, "onset_of_direct_absorption_at_1_per_μm_eV": 3.43, "onset_above_band_gap_eV": 0.49, "onset_of_direct_absorption_at_10_per_μm_eV": 4.6, "direct_absorption_at_589_nm_per_μm": 0, "efficiency_of_an_ideal_solar_cell_0.5_μm_thick_by_direct_absorption_percent": 2.3}, "ground_state": {"method": "r²SCAN", "program": "our DFT code", "energy_above_hull_meV_per_atom": 0, "magnetic_order": "none"}, "repeats": [{"of": "an absorption spectrum with spin–orbit coupling", "report": ["Optical spectrum by independent particles, in VASP with r²SCAN and spin–orbit coupling, on the structure that r²SCAN relaxed in our DFT code, without excitons, local fields or phonons. It takes from our DFT code what the highest bands add to ε₁. Our own scripts give it the same shift.", "At our DFT code's k-points, r²SCAN's band gap with the coupling is 1.20 eV and its least direct gap 1.22 eV, against 1.23 and 1.25 eV in our DFT code.", "It gives: band gap, 2.91 eV; excess of the least direct gap over the band gap, 0.02 eV; refractive index at 589 nm, 1.88; birefringence at 589 nm, 0.036; electronic permittivity by independent particles, 3.38; Abbe number, 23.0; long-wave birefringence by independent particles, 0.030.", "Above the gap VASP's k-mesh is too coarse for these to count: photon energy at which absorption reaches 1 per μm, 3.44 eV; height of the onset of absorption above the band gap, 0.53 eV; absorption coefficient at 589 nm, 0.00 per μm; limiting solar efficiency of a film 500 nm thick, 2.2%.", "The gap in HSE06, which sets the shift, wasn't repeated, and nor was the spectrum above the gap, for which VASP's k-mesh is too coarse."]}], "notes_on_the_results": {"notes": ["Every transition is moved up by 1.71 eV, which without the coupling would make the least direct gap 3.26 eV, as in HSE06. The coupling narrows r²SCAN's least direct gap by 0.30 eV, to 1.25 eV, which the shift makes 2.96 eV. It narrows r²SCAN's band gap by 0.31 eV, and the same change turns the 3.25 eV in HSE06 into 2.94 eV.", "Direct absorption that is under 1 per μm, but can still matter in a thick piece, begins at the least direct gap of 2.96 eV.", "Some polarisation reaches 1 per μm at 3.08 eV, but from 3.19 to 3.40 eV none does, and only at 3.44 eV do they all. The first polarisation lies at 48° from c and the last at 28° from a, 88° apart. In between, the strongest absorption falls back to 0.22 per μm, at 3.33 eV.", "Up to 10 eV, the mean ε₂, smoothed by 0.1 eV, has 5 peaks, of which the lowest in energy and the most prominent are 0.50 at 3.6 eV, 3.8 at 4.8 eV, 4.0 at 7.2 eV and 3.8 at 8.6 eV.", "Sunlight (AM1.5G) offers 2.2 mA/cm² above the band gap of 2.94 eV, of which a film 500 nm thick on a mirror, with no reflection at its front, absorbs 1.0. With only the radiative loss of a perfect absorber with that gap, a film's efficiency would be 2.3%. That is as uncertain as the absorption near the edge.", "Without the coupling, by the same functional and shift, absorption would reach 1 per μm at 4.22 eV, which is 0.97 eV above its band gap of 3.25 eV; the index at 589 nm would be 1.88; the Abbe number would be 25.5; a film's efficiency would be 0.1%.", "With an empty 5f shell, the real absorption can begin far under HSE06's gap. UO₃'s begins about 1 eV under it (Wei et al., Chem. Sci. 16, 6744, 2025), and uranyl salts absorb from 2.5 eV (Skrodzki et al., Sci. Rep. 8, 11629, 2018), though our HSE06 gives UO₂F₂ a gap of 5.0 eV. The shift exceeds the unshifted direct gap with the coupling, so the strength of the absorption near the edge is uncertain. r²SCAN misplaces the f levels of Np, so the transitions from or to them are unreliable.", "A weaker band lies below the main absorption, and the onset at 1 per μm may be either's."]}, "run_times": {"this_property": ["Our DFT code, r²SCAN single point (12 atoms, 32 k-points): 17 s on 4 vCPUs (Intel Xeon).", "Our DFT code, HSE06 single point with band energies (12 atoms, 36 k-points, bands at 3 k-points): 2.3 min on 16 vCPUs (Intel Xeon).", "Our DFT code, r²SCAN+SOC single point with band energies (12 atoms, 32 k-points, with a search for the band edges over many further k-points): 5.1 min on 16 vCPUs (Intel Xeon).", "Our DFT code, r²SCAN+SOC single point with independent-particle optics (12 atoms, 63 k-points, 1,701-point k-mesh for the optics, 126 empty bands): 31 min on 32 vCPUs (Intel Xeon).", "Our DFT code, r²SCAN single point with independent-particle optics (12 atoms, 63 k-points, 1,701-point k-mesh for the optics, 63 empty bands): 77 s on 16 vCPUs (AMD EPYC).", "Our DFT code, r²SCAN single point with independent-particle optics (12 atoms, 4×4×4 k-mesh, 63 empty bands, k·p interpolation between the k-points): 8.1 min on 4 vCPUs (Intel Xeon).", "Together these used 20 vCPU-hours."]}}